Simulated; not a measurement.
{"formula": "C10H8Br2CdN2", "space_group": "Pban", "property": "relaxed structure and formation energy", "method": {"name": "r²SCAN+rVV10", "program": "dft", "known_error": "On molecular and organic crystals with hydrogen in our tests, none with a Hubbard U, it put 14 formation energies 0.1 eV per atom below their measured enthalpies, and made volumes 5% too small, on average. Its competing phases and elements may have used any of our builds. Put on one zero, their energies agreed within 0.13 meV per atom in nine of ten, but about one magnetic run in fifty ended in another state."}, "notes": ["The hull is built from a list of measured and predicted phases of these elements, in the same method. Most of those were relaxed by a learned potential and then loosely by DFT, which in a few left the potential's cell as it was.", "The formation energy leaves out zero-point energy, which matters with so much hydrogen.", "An organic compound can lie far above the hull and still keep, since its bonds change only over high barriers.", "The groups are judged by their atoms' distances, and leave out bonds to metals.", "A label such as H1 counts that element's sites, in the structure's order.", "The formation energy is relative to N₂ molecules, H₂ molecules, hcp Cd, graphite and solid Br₂.", "Our list of phases has no other structure of this formula, so none was compared.", "The gap in r²SCAN+rVV10 is typically 20 to 30% too narrow, by our tests."], "values": {"formation_energy_eV_per_atom": -0.139, "energy_above_hull_meV_per_atom": 190, "cohesive_energy_eV_per_atom": 4.91, "band_gap_eV": 2.54, "gap_is_direct": false, "least_direct_gap_eV": 2.94, "density_g_per_cm3": 2.51, "volume_Å3_per_atom": 12.32, "magnetic_order": "none", "covalent_groups_of_non_metals_per_formula_unit": {"C10H8N2": 1}, "dimensions_of_bonding": 2, "is_polar": false, "nearest_neighbours_Å": {"H–C": 1.08, "N–C": 1.34, "C–C": 1.38, "N–Cd": 2.35, "H–Br": 2.74}, "neighbours": {"N": "2 C at 1.34 Å (118° apart) and 1 Cd at 2.35 Å", "H1 and H2": "1 C at 1.08 Å", "Cd": "2 N at 2.35 Å (180° apart) and 4 Br at 2.78 Å [CdN₂Br₄ octahedron]", "C1": "3 C (2 at 1.40 and 1 at 1.47 Å)", "C2": "1 H at 1.08 Å, 1 N at 1.34 Å and 1 C at 1.38 Å (N–C–C 123°)", "C3": "1 H at 1.08 Å and 2 C at 1.38 and 1.40 Å (C–C–C 119°)", "Br": "2 H at 2.74 Å (bonded to other atoms) and 2 Cd at 2.78 Å (Cd–Br–Cd 88°)"}, "shortest_distances_of_other_pairs_Å": {"Cd–Cd": 3.86}, "lowest_mixture_of_other_formulas": [{"formula": "Cd(NH3)2Br2", "space_group": "C2/m", "share_of_atoms": 0.478, "formation_energy_eV_per_atom": -0.63, "structure_is_by_analogy": true}, {"formula": "C", "share_of_atoms": 0.413}, {"formula": "CH4", "space_group": "I-43m", "share_of_atoms": 0.109, "formation_energy_eV_per_atom": -0.258, "structure_is_from": "the Materials Project"}], "energy_above_that_mixture_meV_per_atom": 190}, "measured": ["Measured at 120 K: a = 11.797 Å, b = 12.502 Å and c = 3.885 Å (Hu et al., CrystEngComm, 2003; COD 7216332). The relaxed volume is 1.1% smaller. In the measured cell, the relaxed fractional coordinates put every atom but H within 0.04 Å of its measured place, and every H within 0.12 Å. A measured place of H is often rough, above all where it was found with X-rays, which hardly see H and put it too near the atom that it is bonded to.", "Measured: volume 12.46 Å³/atom (120 K, diffraction).", "Measured: volume 12.55 Å³/atom (293 K, diffraction)."], "structure": {"origin_choice": 2, "cell": {"a": 11.761, "b": 12.486, "c": 3.859}, "sites": [["N", "4g", 0.0502, 0.25, 0], ["H", "8m", 0.0421, 0.0906, 0.1342], ["H", "8m", 0.1682, 0.5829, 0.1413], ["Cd", "2a", 0.25, 0.25, 0], ["C", "4g", 0.6874, 0.25, 0], ["C", "8m", 0.0083, 0.6608, 0.0724], ["C", "8m", 0.1258, 0.6571, 0.0747], ["Br", "4j", 0.25, 0.09, 0.5]], "relaxed_in": "r²SCAN+rVV10", "before_relaxation": {"source": "a measured one from the Crystallography Open Database", "space_group": "Pban", "origin_choice": 2, "cell": {"a": 11.797, "b": 12.502, "c": 3.885}, "sites": [["N", "4g", 0.0497, 0.25, 0], ["H", "8m", 0.0339, 0.0957, 0.1393], ["H", "8m", 0.1647, 0.5916, 0.1369], ["Cd", "2a", 0.25, 0.25, 0], ["C", "4g", 0.6887, 0.25, 0], ["C", "8m", 0.0081, 0.6607, 0.08], ["C", "8m", 0.1254, 0.6583, 0.08], ["Br", "4j", 0.25, 0.0925, 0.5]]}}, "notes_on_the_results": {"notes": ["DFT reaches this structure both by itself and after a learned potential has taken the relaxation's first steps. No distortion of lower symmetry was looked for, except any that an order of spins or orbitals brings, so the crystal may be unstable against one.", "Through its 2 N and 4 Br, Cd shares edges with 2 Cd. That count leaves out C.", "The strongest bonds, judged by their lengths, form layers, and the shortest contact between those is H–H at 2.68 Å. Between atoms other than H it is C–Br at 3.79 Å.", "No moments survive from a start with parallel spins.", "The band gap is indirect, from Γ to the zone-boundary point k = (0, 0, 0.5). The least direct gap lies at a point near k = (0.17, 0, 0.5). Here k is in the reciprocal axes of the conventional cell."]}, "run_times": {"relaxation_and_ground_state": ["The learned potential PET-MAD, first guess at the structure, which DFT may not use (46 atoms): 24 s on 4 vCPUs (AMD EPYC).", "r²SCAN+rVV10 single point, 2 runs (46 atoms, 20 k-points, spin-polarised): 11 to 12 s each on 16 vCPUs (AMD EPYC).", "r²SCAN+rVV10 relaxation, 4 runs (46 atoms): from 15 s (12 k-points, 7 steps) to 21 s (20 k-points, 9 steps) on 16 vCPUs (AMD EPYC), summing to 69 s.", "r²SCAN+rVV10 single point with band energies, 2 runs (46 atoms, 20 k-points): 11 s (bands at 8 k-points) and 16 s (bands at 59 k-points) on 16 vCPUs (AMD EPYC).", "Together these used 33 vCPU-minutes."]}}